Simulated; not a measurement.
{"formula": "Sr3NiGa3", "space_group": "C2/m", "property": "Bader charges", "method": {"name": "r²SCAN, with Bader's analysis of the density", "program": "our DFT code", "known_error": "In our tests on over 100 crystals, our DFT code's and VASP's mean charges of an element differed by 0.01 e in the median, and by about 0.3 e at most, in perchlorates, where our DFT code's match a calculation with all the electrons."}, "notes": ["Sites are numbered by element in the order of the structure's list, and are given only where an element's atoms differ by 0.05 e or more.", "A Bader charge is not an oxidation state: in a salt it's usually smaller, and in an alloy it also counts how the atoms share the space.", "Our own script averages the atoms' charges, and gives any maximum of the density on a bond between two like atoms of a non-metal or metalloid to those atoms.", "Electrons between the atoms, as in an electride, count as an atom's unless the density has a maximum there."], "values": {"mean_charges_e": {"Sr": 1.28, "Ni": -0.86, "Ga": -1.0}, "charges_of_unlike_sites_e": {"Ga1": -0.49, "Ga2": -1.31, "Ga3": -1.19}, "mean_basin_volumes_Å3": {"Sr": 22.1, "Ni": 22.0, "Ga": 33.0}}, "structure": {"cell": {"a": 12.025, "b": 4.317, "c": 15.399, "beta": 110.54}, "sites": [["Sr", "4i", 0.0165, 0, 0.3908], ["Sr", "4i", 0.1073, 0, 0.9193], ["Sr", "4i", 0.2468, 0, 0.2369], ["Ni", "4i", 0.2743, 0, 0.6066], ["Ga", "4i", 0.3047, 0, 0.4575], ["Ga", "4i", 0.3993, 0, 0.9216], ["Ga", "4i", 0.4473, 0, 0.754]], "relaxed_in": "r²SCAN", "starting_structure": "a calculated one from the Alexandria database"}, "ground_state": {"method": "r²SCAN", "program": "our DFT code", "energy_above_hull_meV_per_atom": 72, "magnetic_order": "none"}, "run_times": {"this_property": ["Our DFT code, r²SCAN single point with Bader charges (14 atoms, 288 k-points): 38 s on 16 vCPUs (Intel Xeon)."]}}